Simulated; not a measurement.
{"formula": "HfTaZn4", "space_group": "F-43m", "property": "optical response and colour of a metal", "method": {"name": "r²SCAN", "program": "dft", "known_error": "In our tests on 21 metals, its reflectance near 633 nm missed the measured one by 4 percentage points in the median, but by 19 to 28 in copper, TiN and AuAl₂, and in an earlier test by 38 in VN."}, "notes": ["The spectrum is that of independent particles, without local fields or spin–orbit coupling. The free electrons' damping isn't calculated, but taken as 0.1 eV. The transitions between bands are smeared by 0.1 eV, and their lifetimes, which would smooth peaks and dips, are left out.", "A reflectance is a flat surface's at normal incidence, and the colour is that of its mirror reflection in daylight. They and ε are means over polarisations. The film is free-standing and has that mean ε, and the sunlight is AM1.5G. The sphere is far smaller than the wavelength, and a value for a range is a mean over photon energy. The dip is the lowest clear local minimum from 390 to 750 nm, and its place is only rough.", "These are the figures of the magnetic order that is given, and can change much with that order. The plasma energy and colour can be far off if the moments are false. Its magnetic order, with its orbitals, has less symmetry than the structure, and so adds to any difference between polarisations. Domains, or warmth, would average that part out.", "The lowest plasmon is taken as the first energy at which ε₁ rises through zero with an ε₂ under 2, or under 5 if that zero is sharp. The strongest peak of energy loss can lie far higher. Over 8 eV ε₁ often grazes zero, so the plasmon can be many eV wide, and another zero could have counted. Its energy hasn't been tested against measurement.", "The remaining notes are on the crystal's structure and ground state.", "The magnetic orders were compared without spin–orbit coupling, which is strong on Ta, and can change which is lowest.", "r²SCAN can give a metal moments that are too large, or that the real one lacks, and can choose the wrong order."], "caution": "The crystal's structure or ground state is in some doubt; see the notes after the results.", "structure": {"cell": {"a": 7.164}, "sites": [["Hf", "4a", 0, 0, 0], ["Ta", "4c", 0.25, 0.25, 0.25], ["Zn", "16e", 0.6246, 0.6246, 0.6246]], "relaxed_in": "r²SCAN", "starting_structure": "a calculated one from the Alexandria database"}, "values": {"unscreened_plasma_energy_of_free_electrons_eV": 2.87, "lowest_plasmon_eV": 15.45, "interband_onset_eV": null, "reflectance_percent": {"450 nm": 44, "550 nm": 49, "633 nm": 52, "650 nm": 53}, "permittivity_at_633_nm": {"ε1": -0.76, "ε2": 17}, "dip_in_reflectance": {"wavelength_nm": 410, "reflectance_percent": 40}, "interband_ε2": {"0.5 eV": 72, "0.75 eV": 50, "1 eV": 43, "1.25 eV": 30, "1.5 eV": 26, "2 eV": 17, "3 eV": 11, "5 eV": 10}, "plasmonic_quality_−ε1/ε2_at_633_nm": 0.04, "colour_CIELAB": {"L*": 76, "a*": 0, "b*": 6, "C*": 6}, "sunlight_absorbed_by_an_opaque_piece_percent": 44, "daylight_through_a_10_nm_film_percent": 29, "width_of_hyperbolic_range_eV": null, "absorption_of_a_small_sphere_in_water_um2_per_um3": {"400 to 700 nm": 17, "700 to 1350 nm": 5.1}, "mean_interband_ε2_from_800_to_2500_nm": 42}, "ground_state": {"method": "r²SCAN", "program": "dft", "energy_above_hull_meV_per_atom": 30, "magnetic_order": "antiferromagnetic"}, "notes_on_the_results": {"notes": ["The free electrons' plasma energy is 2.87 eV (2.9 at 35° from b, 2.9 at 45° from a and 2.7 at 55° from c). The mean ε₁ first rises through zero at 0.28 eV, but with an ε₂ of 139 that is too damped to count as a plasmon. The lowest zero that is sharp, or has little loss, is the plasmon at 15.45 eV.", "Up to 8 eV, the mean ε₂ of the transitions between bands has a local peak of 13 at 6.6 eV. It is already over 1 at 0.3 eV, the lowest energy that is looked at, so no onset is given. A clear window, in which it stays under 1 just above the plasmon, is looked for only where the plasmon lies under 5 eV.", "At 633 nm, depending on the polarisation, the reflectance runs from 50 to 53%, a contrast of 3 points.", "The absorption of a small sphere of it in water has no strong, clear peak between 0.5 and 5 eV, but rises to 40 μm² per μm³ by 5 eV. The sphere's plasmon needs ε₁ near −3.5 and a small ε₂.", "From 0.46 eV to 0.86 eV, ε₁ is negative for one polarisation and positive for another, and that is the widest of several such stretches. But to count as hyperbolic it has to be larger in size than ε₂ in both, and no such range is 0.05 eV wide. Within that stretch it comes nearest at 0.75 eV, where ε is −5.6 + 49i at 45° from a and 5.2 + 58i at 55° from b.", "The order of its spins splits polarisations that the structure makes alike, so its contrast between polarisations and any hyperbolic range may owe something to that order, and aren't given as values.", "The remaining notes are on the crystal's structure and ground state.", "In its magnetic order, a distortion strains the crystal by up to 0.7% and shifts atoms by up to 0.02 Å, which is averaged out in the structure that is given."]}, "run_times": {"this_property": ["r²SCAN single point with independent-particle optics (12 atoms, 512 k-points, 166 bands, k·p interpolation between the k-points, spin-polarised): 88 s on 16 vCPUs (AMD EPYC)."]}}